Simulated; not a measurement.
{"material": "amorphous Zr₆₃Al₃₇ oxide", "nominal_atomic_percent": {"Al": 13.14, "O": 64.48, "Zr": 22.38}, "how_its_cells_were_made": "The learned potential PET-MAD-S 1.6 cooled 6 melts of about 101 atoms (starting temperature 3300 to 4000 K) at 72 to 88 K/ps, with its pressure corrected to DFT's, to 45% of their starting temperature, and then to 300 K in a few ps. VASP, in r²SCAN+rVV10 without spin, then relaxed each glass's atoms and volume at 0 K. Springs kept the hot anions from pairing. So fast a quench leaves more disorder than a real glass has, and the composition may really crystallise or unmix.", "cell": "Number 6 of 6. One cell's values scatter about the glass's.", "atoms_in_the_cell": {"Al": 14, "O": 67, "Zr": 23}, "structure": {"method": "A learned potential's quench, last relaxed in r²SCAN+rVV10 by our DFT code.", "cubic_cell_side_angstrom": 10.652, "positions_angstrom": {"Al": [[5.85, 8.74, 7.87], [6.65, 6.21, 4.6], [0.08, 7.94, 1.29], [1.79, 4.94, 1.69], [3.36, 2.13, 0.94], [8.49, 4.4, 5.99], [7.51, 7.45, 2.18], [4.96, 4.43, 5.71], [4.06, 7.34, 2.38], [1.64, 1.8, 8.34], [3.28, 1.76, 5.71], [3.61, 4.19, 9.2], [0.94, 4.94, 8.66], [3.99, 7.01, 5.82]], "O": [[10.05, 3.89, 5.02], [0.42, 6.35, 4.55], [6.86, 8.52, 0.9], [4.16, 3.03, 2.18], [4.56, 8.8, 6.46], [1.48, 0.83, 9.82], [2.37, 5.5, 9.65], [9.64, 2.53, 10.18], [1.14, 4.31, 3.2], [1.94, 3.48, 8.48], [8.29, 5.61, 4.67], [4.73, 2.64, 5.48], [6.95, 7.84, 3.86], [7.38, 0.9, 10.25], [7.51, 5.9, 9.92], [4.94, 7.23, 8.49], [4.52, 0.68, 0.57], [1.45, 8.56, 0.2], [0.64, 7.4, 8.6], [3.48, 0.15, 4.98], [3.98, 7.93, 0.1], [10.0, 1.36, 2.7], [8.29, 5.39, 7.49], [9.28, 7.69, 7.07], [7.74, 2.75, 4.11], [6.93, 3.4, 1.27], [0.44, 6.2, 1.61], [0.7, 5.41, 6.96], [10.14, 10.58, 0.44], [1.84, 3.31, 0.83], [6.66, 3.98, 6.25], [7.32, 3.36, 9.19], [2.6, 9.42, 8.85], [8.79, 0.5, 5.29], [6.15, 0.42, 4.4], [0.6, 9.58, 7.18], [5.65, 4.91, 3.9], [8.27, 5.83, 1.87], [4.55, 4.32, 7.67], [5.06, 5.11, 10.19], [7.25, 8.25, 8.97], [9.55, 3.58, 1.83], [8.66, 2.68, 6.66], [5.66, 6.29, 6.09], [0.67, 0.38, 4.49], [0.68, 9.1, 2.59], [9.63, 8.22, 10.35], [2.63, 7.38, 7.0], [5.68, 6.69, 1.82], [0.06, 1.66, 7.54], [10.08, 5.12, 9.59], [3.54, 9.08, 2.24], [9.78, 8.78, 5.0], [3.38, 5.31, 5.41], [7.94, 0.01, 2.18], [6.91, 9.2, 6.43], [5.16, 10.04, 8.93], [9.11, 8.3, 2.16], [9.12, 10.36, 8.61], [6.74, 1.24, 7.63], [4.32, 7.64, 4.15], [1.78, 2.64, 5.46], [4.04, 2.62, 9.91], [2.9, 1.07, 7.31], [1.94, 8.71, 5.07], [2.21, 0.78, 1.69], [3.31, 5.77, 1.99]], "Zr": [[0.52, 7.51, 6.22], [9.83, 5.27, 3.2], [8.24, 9.8, 0.21], [5.28, 4.55, 1.92], [9.1, 6.84, 8.84], [8.88, 9.6, 6.63], [10.39, 1.91, 5.51], [9.63, 9.97, 3.39], [1.5, 4.66, 5.16], [5.68, 9.25, 4.75], [6.77, 1.89, 5.67], [8.03, 2.03, 2.38], [2.16, 10.07, 3.5], [2.77, 7.38, 9.1], [5.85, 7.18, 10.34], [5.58, 1.23, 9.43], [8.67, 1.79, 8.55], [8.53, 4.3, 0.18], [0.35, 1.8, 0.97], [0.42, 9.58, 9.33], [2.66, 9.7, 6.71], [3.22, 9.86, 0.32], [6.42, 4.91, 8.24]]}}, "density": {"method": "The volume that VASP's r²SCAN+rVV10 gave after the learned potential's quench.", "known_error": "It was 4% from the measured density (root mean square) in 45 oxide glasses and dense films.", "g_per_cm3": 4.87}, "thermal_conductivity": {"method": "Calculated by the harmonic theory of Allen and Feldman, in r²SCAN+rVV10 without spin, by our plane-wave PAW DFT code. That relaxed the cell's atoms again at its volume, to 0.003 eV/Å, and found its force constants by perturbation theory, at 500 eV and Γ. They were interpolated to 4×4×4 wavevectors, with the long-ranged forces of the Born charges. A mode's diffusivity sums its couplings to the others by the heat flux, and we gave that sum's delta function a Gaussian's standard deviation of 1.2 meV, which is four spacings of the lower half of the modes. The modes have Bose–Einstein statistics, and the structure is frozen at every temperature. Anharmonicity, the long free paths of sound waves, any electrons' heat and a film's interfaces are left out.", "known_error": "It usually reads low, and it failed its check on films. For about 55 bulk oxide glasses at room temperature, it gave a median 0.8 of the measured value, and 0.65 to 1.1 for eight in ten. About a quarter of those were measured as diffusivities, which we multiplied by our own heat capacities. For 19 oxide and nitride films the median was 0.8 too, but that range was 0.5 to 1.6, and it predicted the changes between one laboratory's films no better than assuming none. In–Zn and In–Ga–Zn oxides read 0.45 to 0.75, and no oxide of Hf or Zr could be checked. Other temperatures are nearly unchecked, and the cold values can be much lower still, as Si₃N₄'s was at 100 K.", "cautions": ["Some of these results are doubtful; see the notes after them."], "at_300_k_w_per_m_k": 1.07, "along_x_y_and_z_at_300_k_w_per_m_k": [1.03, 1.12, 1.05], "by_temperature_w_per_m_k": {"100 K": 0.457, "150 K": 0.679, "200 K": 0.85, "250 K": 0.976, "300 K": 1.07, "400 K": 1.18, "500 K": 1.25, "600 K": 1.28}, "notes_on_the_results": {"cautions": ["In this cell, the Bragg reflections are near or over our limit for a glass, so there may be some crystalline order.", "In this cell, some interpolated modes away from Γ are imaginary, and are left out."]}}, "dielectric_response": {"method": "Perturbation theory in r²SCAN+rVV10 by our DFT code, on a shifted 2×2×2 mesh, with the ions' part from the harmonic modes at Γ. One soft mode can dominate that part in a cell.", "known_error": "These weren't themselves checked against measurements. In 356 oxide cells both constants were a median 2% above those of a method in VASP, whose static constant erred by about 25% against measured oxides. That one was 1.6 to 1.8 times too high for five of nine films with much La or Zr, and only 0.4 to 0.6 of the four highest measured constants, those of Nb₂O₅, SrTa₂O₆, LaLuO₃ and a bismuth borate.", "electronic_dielectric_constant": 4.14, "static_dielectric_constant": 18.5, "mean_born_charges_e": {"Al": 3.07, "O": -2.33, "Zr": 4.91}}, "run_times": ["r²SCAN+rVV10 relaxation, perturbation theory with a field and Allen–Feldman sums in our DFT code (104 atoms): 479 s on 16 vCPUs (AMD EPYC)."]}